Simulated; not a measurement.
{"formula": "Ca2PdCu3Sb4", "space_group": "P-4m2", "property": "Mössbauer parameters", "of": {"nucleus": "121Sb"}, "method": {"name": "r²SCAN", "program": "dft", "known_error": "In our tests its isomer shifts missed 16 measured ones by 0.5 mm/s on average, and its quadrupole couplings missed 83 measured ones of various elements, three of them Sb's, by 10% in the median."}, "notes": ["The parameters are for atoms at rest. Velocities are for the γ ray of 37.13 keV. The coupling is eQVzz, for the ground level's tabulated quadrupole moment Q of −543 mb (Stone, IAEA, INDC(NDS)-0833, 2021). A site's number counts its element's sites in the structure's order.", "The isomer shift is against InSb, from the density at the nucleus by a straight line that is fitted to the measured shifts of 16 sites. In our tests that line put InSb itself at +0.47 mm/s, and not at zero. How well it ranks similar crystals hasn't been tested.", "Spin–orbit coupling is left out, which can move the gradients at and beside Sb. In our tests it moved some heavy elements' by next to nothing, and Bi's in Bi₂Se₃ by over half."], "values": {"sites": {"Sb1": {"isomer_shift_mm_per_s": -1.54, "quadrupole_coupling_mm_per_s": 10.09, "Vzz_1e21_V_per_m2": -23.0, "asymmetry": 0, "Vzz_axis": "along c"}, "Sb2": {"isomer_shift_mm_per_s": -1.6, "quadrupole_coupling_mm_per_s": 10.19, "Vzz_1e21_V_per_m2": -23.2, "asymmetry": 0, "Vzz_axis": "along c"}, "Sb3": {"isomer_shift_mm_per_s": 1.9, "quadrupole_coupling_mm_per_s": 1.53, "Vzz_1e21_V_per_m2": -3.48, "asymmetry": 0.08, "Vzz_axis": "along c (towards a neighbouring Cu)"}}, "mean_isomer_shift_mm_per_s": 0.16}, "structure": {"cell": {"a": 4.492, "c": 10.805}, "sites": [["Ca", "2g", 0, 0.5, 0.2302], ["Pd", "1a", 0, 0, 0], ["Cu", "1b", 0.5, 0.5, 0], ["Cu", "2g", 0, 0.5, 0.6342], ["Sb", "1c", 0.5, 0.5, 0.5], ["Sb", "1d", 0, 0, 0.5], ["Sb", "2g", 0, 0.5, 0.8664]], "relaxed_in": "r²SCAN", "starting_structure": "a calculated one from the Alexandria database"}, "ground_state": {"method": "r²SCAN", "program": "dft", "energy_above_hull_meV_per_atom": 82, "magnetic_order": "none"}, "notes_on_the_results": {"notes": ["By Löwdin's projections, Sb1's valence shell holds 1.76 s and 3.66 p electrons, of which the p orbital along the axis of Vzz holds 1.45 electrons, and the two across it 1.10 each on average; Sb2's valence shell holds 1.76 s and 3.65 p electrons, of which the p orbital along the axis of Vzz holds 1.45 electrons, and the two across it 1.10 each on average; Sb3's valence shell holds 1.59 s and 4.01 p electrons, of which the p orbital along the axis of Vzz holds 1.35 electrons, and the two across it 1.33 each on average. These counts move charge from anions to cations, so they compare only between sites with like neighbours, and to about 0.03 electron. In our tests such counts followed large changes of a gradient, but not always those of about 10%. In a few test crystals an s electron was worth about −19 mm/s of shift, and a p electron +1."]}, "run_times": {"this_property": ["r²SCAN single point with electric field gradients (10 atoms, 1,800 k-points): 39 s on 16 vCPUs (AMD EPYC).", "r²SCAN single point with electric field gradients (10 atoms, 784 k-points): 41 s on 4 vCPUs (AMD EPYC).", "r²SCAN single point (10 atoms, 384 k-points): 29 s on 4 vCPUs (AMD EPYC).", "Together these used 15 vCPU-minutes."]}}